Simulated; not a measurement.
{"formula": "Ca2B5O9Br", "space_group": "Pnn2", "property": "Bader charges", "method": {"name": "r²SCAN, with Bader's analysis of the density", "program": "our DFT code", "known_error": "In our tests on over 100 crystals, our DFT code's and VASP's mean charges of an element differed by 0.01 e in the median, and by about 0.3 e at most, in perchlorates, where our DFT code's match a calculation with all the electrons."}, "notes": ["A Bader charge is not an oxidation state: in a salt it's usually smaller, and in an alloy it also counts how the atoms share the space.", "Our own script averages the atoms' charges, and gives any maximum of the density on a bond between two like atoms of a non-metal or metalloid to those atoms.", "The remaining notes are on the crystal's structure and ground state.", "The gap in r²SCAN is typically 20 to 30% too narrow, by our tests."], "values": {"mean_charges_e": {"Ca": 1.66, "B": 2.43, "O": -1.63, "Br": -0.78}, "mean_basin_volumes_Å3": {"Ca": 12.9, "B": 1.3, "O": 14.2, "Br": 37.8}}, "structure": {"cell": {"a": 11.272, "b": 11.417, "c": 6.269}, "sites": [["Ca", "4c", 0.0364, 0.2476, 0], ["Ca", "4c", 0.2456, 0.4662, 0.332], ["B", "4c", 0.0159, 0.7672, 0.4555], ["B", "4c", 0.1812, 0.7269, 0.6917], ["B", "4c", 0.2067, 0.1916, 0.5182], ["B", "4c", 0.2244, 0.8053, 0.3318], ["B", "4c", 0.2465, 0.5265, 0.7909], ["O", "4c", 0.0516, 0.7396, 0.6562], ["O", "4c", 0.0961, 0.7859, 0.2958], ["O", "4c", 0.0996, 0.2287, 0.3954], ["O", "4c", 0.1951, 0.7523, 0.9146], ["O", "4c", 0.2023, 0.2111, 0.7447], ["O", "4c", 0.2169, 0.6062, 0.6348], ["O", "4c", 0.2197, 0.0613, 0.4897], ["O", "4c", 0.2399, 0.4138, 0.7229], ["O", "4c", 0.2486, 0.8119, 0.5619], ["Br", "2a", 0, 0, 0.9242], ["Br", "2b", 0, 0.5, 0.1584]], "relaxed_in": "r²SCAN", "starting_structure": "a measured one from the Crystallography Open Database"}, "ground_state": {"method": "r²SCAN", "program": "our DFT code", "energy_above_hull_meV_per_atom": 0, "magnetic_order": "none"}, "run_times": {"this_property": ["Our DFT code, r²SCAN single point with Bader charges (68 atoms, 54 k-points): 84 s on 16 vCPUs (AMD EPYC)."]}}